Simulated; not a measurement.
{"formula": "Li5Mn2Fe3O10", "space_group": "P-1", "property": "electric field gradients and quadrupole couplings", "method": {"name": "r²SCAN+U (U = 1.7 eV on Mn and 2.5 eV on Fe)", "program": "dft", "known_error": "In our tests on 74 crystals, none a known magnet or with a U, 83 quadrupole couplings lay typically 10% from the measured ones, but small ones can be far off, and in four salts with nearly degenerate d orbitals Fe's Mössbauer splittings were mostly 1.6 to 3 times too large."}, "notes": ["The gradients are for atoms at rest. Vzz is the tensor's principal value of largest size. A coupling is the size of eQVzz/h, for the isotope's tabulated quadrupole moment Q (Stone, IAEA, INDC(NDS)-0833, 2021). A site's number counts its element's sites in the structure's order.", "The gradients are those of the magnetic state, whose order, uneven filling of the orbitals or slight distortion can give a site a gradient or an asymmetry that the structure's symmetry forbids. Where it makes a site's atoms differ, the largest is given. An NQR line leaves out the hyperfine field of that order, which would split it.", "The remaining notes are on the crystal's structure and ground state.", "In our tests on oxides, the gap in r²SCAN with a U missed measured ones by 0.5 eV on average, and was about as often too wide as too narrow.", "r²SCAN+U can choose the wrong magnetic order, or give one to a crystal that really has none."], "caution": "Some of these results are doubtful; see the notes after them.", "structure": {"cell": {"a": 5.042, "b": 5.233, "c": 7.746, "alpha": 105.82, "beta": 102.81, "gamma": 102.14}, "sites": [["Li", "1a", 0, 0, 0], ["Li", "2i", 0.1233, 0.2239, 0.7381], ["Li", "2i", 0.291, 0.5748, 0.0821], ["Mn", "2i", 0.4059, 0.8044, 0.8139], ["Fe", "1f", 0.5, 0, 0.5], ["Fe", "2i", 0.1908, 0.3899, 0.3879], ["O", "2i", 0.0603, 0.5971, 0.8371], ["O", "2i", 0.1707, 0.7806, 0.5624], ["O", "2i", 0.262, 0.0311, 0.2633], ["O", "2i", 0.3654, 0.1997, 0.9642], ["O", "2i", 0.4543, 0.3739, 0.6324]], "relaxed_in": "r²SCAN+U (U = 1.7 eV on Mn and 2.5 eV on Fe)", "starting_structure": "a calculated one from the Materials Project"}, "values": {"sites": {"Li1": {"Vzz_1e21_V_per_m2": -0.171, "asymmetry": 0.4, "isotope": "7Li", "quadrupole_coupling_size_MHz": 0.165, "highest_NQR_line_MHz": 0.085}, "Li2": {"Vzz_1e21_V_per_m2": 0.057, "asymmetry": 0.32, "isotope": "7Li", "quadrupole_coupling_size_MHz": 0.055, "highest_NQR_line_MHz": 0.028}, "Li3": {"Vzz_1e21_V_per_m2": -0.094, "asymmetry": 0.32, "isotope": "7Li", "quadrupole_coupling_size_MHz": 0.091, "highest_NQR_line_MHz": 0.046}, "Mn": {"Vzz_1e21_V_per_m2": -1.82, "asymmetry": 0.7, "Vzz_axis": "at 90° to its shortest bond (to O)", "isotope": "55Mn", "quadrupole_coupling_size_MHz": 14.5, "highest_NQR_line_MHz": 4.03}, "Fe1": {"Vzz_1e21_V_per_m2": 3.24, "asymmetry": 0.88}, "Fe2": {"Vzz_1e21_V_per_m2": -3.62, "asymmetry": 0.67}, "O1": {"Vzz_1e21_V_per_m2": 3.61, "asymmetry": 0.83, "isotope": "17O", "quadrupole_coupling_size_MHz": 2.23, "highest_NQR_line_MHz": 0.607}, "O2": {"Vzz_1e21_V_per_m2": -2.36, "asymmetry": 0.49, "isotope": "17O", "quadrupole_coupling_size_MHz": 1.46, "highest_NQR_line_MHz": 0.421}, "O3": {"Vzz_1e21_V_per_m2": -2.15, "asymmetry": 0.96, "isotope": "17O", "quadrupole_coupling_size_MHz": 1.33, "highest_NQR_line_MHz": 0.355}, "O4": {"Vzz_1e21_V_per_m2": 4.78, "asymmetry": 0.94, "isotope": "17O", "quadrupole_coupling_size_MHz": 2.96, "highest_NQR_line_MHz": 0.791}, "O5": {"Vzz_1e21_V_per_m2": -1.89, "asymmetry": 0.98, "isotope": "17O", "quadrupole_coupling_size_MHz": 1.17, "highest_NQR_line_MHz": 0.311}}}, "ground_state": {"method": "r²SCAN+U", "program": "dft", "energy_above_hull_meV_per_atom": 40, "magnetic_order": "antiferromagnetic"}, "notes_on_the_results": {"notes": ["By Löwdin's projections, Mn's d orbitals hold 5.09 electrons, and dxy + dx²−y² − (dxz + dyz)/2 − dz² is −0.39, with z along the axis of Vzz. These counts move charge from anions to cations, so they compare only between sites with like neighbours, and to about 0.03 electron. A positive imbalance makes Vzz more positive, but uneven p orbitals, which aren't counted, often outweigh it.", "Where the asymmetry is near 1, Vzz's sign and axis say little.", "The remaining notes are on the crystal's structure and ground state.", "The electrons with a U may settle in several states, and this is the lowest that a search found in this cell."]}, "run_times": {"this_property": ["r²SCAN+U single point with electric field gradients (40 atoms, 144 k-points, spin-polarised): 55 s on 16 vCPUs (AMD EPYC).", "r²SCAN+U single point (40 atoms, 144 k-points, spin-polarised): 70 s on 16 vCPUs (AMD EPYC).", "Together these used 33 vCPU-minutes."]}}